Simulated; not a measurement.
{"formula": "Cs3AcF7", "space_group": "Cm", "property": "Bader charges", "method": {"name": "r²SCAN, with Bader's analysis of the density", "program": "our DFT code", "known_error": "In our tests on over 100 crystals, our DFT code's and VASP's mean charges of an element differed by 0.01 e in the median, and by about 0.3 e at most, in perchlorates, where our DFT code's match a calculation with all the electrons."}, "notes": ["Sites are numbered by element in the order of the structure's list, and are given only where an element's atoms differ by 0.05 e or more.", "A Bader charge is not an oxidation state: in a salt it's usually smaller, and in an alloy it also counts how the atoms share the space.", "Our own script averages the atoms' charges, and gives any maximum of the density on a bond between two like atoms of a non-metal or metalloid to those atoms.", "The values leave out spin–orbit coupling.", "The remaining notes are on the crystal's structure and ground state.", "Where the moments lie on non-metals, the gap in r²SCAN can be far narrower than a hybrid functional's.", "With spin–orbit coupling a gap in r²SCAN is usually too narrow, so it needn't be nearer the real one than the gap without.", "r²SCAN can choose the wrong magnetic order, or give one to a crystal that really has none."], "caution": "The crystal's structure or ground state is in some doubt; see the notes after the results.", "structure": {"cell": {"a": 9.895, "b": 9.119, "c": 7.765, "beta": 125.4}, "sites": [["Cs", "2a", 0, 0, 0], ["Cs", "4b", 0.0142, 0.2766, 0.5494], ["Ac", "2a", 0.5184, 0, 0.0549], ["F", "2a", 0.3579, 0, 0.1979], ["F", "2a", 0.6709, 0, 0.9006], ["F", "2a", 0.7642, 0, 0.4416], ["F", "4b", 0.1503, 0.2722, 0.2809], ["F", "4b", 0.3669, 0.1949, 0.8082]], "relaxed_in": "r²SCAN", "starting_structure": "a calculated one from the Alexandria database"}, "values": {"mean_charges_e": {"Cs": 0.92, "Ac": 2.45, "F": -0.75}, "charges_of_unlike_sites_e": {"F1": -0.86, "F2": -0.86, "F3": -0.49, "F4": -0.66, "F5": -0.85}, "mean_basin_volumes_Å3": {"Cs": 36.7, "Ac": 22.5, "F": 18.3}}, "ground_state": {"method": "r²SCAN", "program": "our DFT code", "energy_above_hull_meV_per_atom": 92, "magnetic_order": "ferromagnetic", "kind_of_order_is_decided_in_this_method": false}, "notes_on_the_results": {"notes": ["The basins leave out 9% of the cell, where the density is under 0.001 electrons per bohr³.", "The remaining notes are on the crystal's structure and ground state.", "The crystal's relaxation moved far from the starting structure.", "The magnetic order is undecided, since the lowest states are too close to rank with confidence."]}, "run_times": {"this_property": ["Our DFT code, r²SCAN single point with Bader charges (11 atoms, 128 k-points, spin-polarised): 29 s on 16 vCPUs (Intel Xeon)."]}}